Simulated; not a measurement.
{"formula": "PdSbSe4", "space_group": "C2/m", "property": "electric field gradients and quadrupole couplings", "method": {"name": "r²SCAN+rVV10", "program": "dft", "known_error": "In our tests on 74 crystals, 83 quadrupole couplings of various elements lay typically 10% from the measured ones, and within 25% four times in five, though small ones can be far off."}, "notes": ["The gradients are for atoms at rest. Vzz is the tensor's principal value of largest size. A coupling is the size of eQVzz/h, for the isotope's tabulated quadrupole moment Q (Stone, IAEA, INDC(NDS)-0833, 2021). A site's number counts its element's sites in the structure's order.", "Spin–orbit coupling is left out, which can move the gradients at and beside Sb. In our tests it moved some heavy elements' by next to nothing, and Bi's in Bi₂Se₃ by over half."], "caution": "Some of these results are doubtful; see the notes after them.", "values": {"sites": {"Pd": {"Vzz_1e21_V_per_m2": null}, "Sb": {"Vzz_1e21_V_per_m2": 3.98, "asymmetry": 0.78, "Vzz_axis": "along a", "isotope": "121Sb", "quadrupole_coupling_size_MHz": 52.2, "highest_NQR_line_MHz": 14.3}, "Se1": {"Vzz_1e21_V_per_m2": 6.93, "asymmetry": 0.41}, "Se2": {"Vzz_1e21_V_per_m2": -2.21, "asymmetry": 0.24}}}, "structure": {"cell": {"a": 11.895, "b": 3.764, "c": 6.441, "beta": 100.46}, "sites": [["Pd", "2a", 0, 0, 0], ["Sb", "2d", 0, 0.5, 0.5], ["Se", "4i", 0.1333, 0, 0.3523], ["Se", "4i", 0.3761, 0, 0.1004]], "relaxed_in": "r²SCAN+rVV10", "starting_structure": "a calculated one from the Alexandria database"}, "ground_state": {"method": "r²SCAN+rVV10", "program": "dft", "energy_above_hull_meV_per_atom": 48, "magnetic_order": "none"}, "notes_on_the_results": {"notes": ["In 10²¹ V/m², Vzz comes out as +2.46 (asymmetry 0.76) at Pd. That isn't given as a value, since it's what is left of large parts that cancel, on which our codes have disagreed.", "By Löwdin's projections, Sb's p orbital along the axis of Vzz holds 0.83 electrons, and the two across it 0.86 each on average. These counts move charge from anions to cations, so they compare only between sites with like neighbours, and to about 0.03 electron. In our tests an imbalance of under 0.2 electron followed the gradient poorly.", "At Se1 and Se2, a coarser mesh of k-points may change the gradient by up to a quarter, or by 0.04 × 10²¹ V/m² where it is small."]}, "run_times": {"this_property": ["r²SCAN+rVV10 single point with electric field gradients, 2 runs (6 atoms): 13 s (1,470 k-points) and 29 s (3,240 k-points) on 16 vCPUs (AMD EPYC).", "r²SCAN+rVV10 single point (6 atoms, 756 k-points): 14 s on 16 vCPUs (AMD EPYC).", "Together these used 15 vCPU-minutes."]}}